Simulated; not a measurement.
{"formula": "C24H32N2NiO10", "space_group": "P-1", "property": "magnetic ground state among collinear orders", "method": {"name": "r²SCAN+rVV10", "program": "dft", "known_error": "On insulators without a U in our tests, it told rightly whether a magnet has a net moment or is an antiferromagnet in 124 of 135, missed measured ordered moments by 0.4 μB on average, and gave an order to 9 of 22 that really have none. Its competing phases and elements may have used any of our builds. Put on one zero, their energies agreed within 0.13 meV per atom in nine of ten, but about one magnetic run in fifty ended in another state."}, "notes": ["The moments are spins alone, and a site's is that within a sphere whose radius is about 0.4 of its atom's shortest bond.", "A label such as O2 counts that element's sites, in the structure's order.", "Without a U, the gap in r²SCAN+rVV10 of a compound with moments on an open d shell can be several times too narrow."], "caution": "Some of these results are doubtful; see the notes after them.", "structure": {"cell": {"a": 7.158, "b": 8.685, "c": 10.76, "alpha": 78.7, "beta": 72.7, "gamma": 71.08}, "sites": [["N", "2i", 0.1005, 0.2199, 0.9371], ["H", "2i", 0.0205, 0.9505, 0.3612], ["H", "2i", 0.1242, 0.2638, 0.3917], ["H", "2i", 0.1476, 0.7185, 0.7141], ["H", "2i", 0.1828, 0.73, 0.1866], ["H", "2i", 0.199, 0.9391, 0.767], ["H", "2i", 0.1923, 0.9971, 0.5435], ["H", "2i", 0.2913, 0.4854, 0.3379], ["H", "2i", 0.2681, 0.6904, 0.4609], ["H", "2i", 0.338, 0.9759, 0.3046], ["H", "2i", 0.3608, 0.9009, 0.8504], ["H", "2i", 0.3597, 0.5701, 0.8656], ["H", "2i", 0.3338, 0.2138, 0.5991], ["H", "2i", 0.3629, 0.4102, 0.5344], ["H", "2i", 0.4581, 0.3196, 0.0231], ["H", "2i", 0.4312, 0.7125, 0.3027], ["H", "2i", 0.4964, 0.2415, 0.4414], ["Ni", "1a", 0, 0, 0], ["C", "2i", 0.0444, 0.3539, 0.8514], ["C", "2i", 0.0759, 0.369, 0.3235], ["C", "2i", 0.0755, 0.621, 0.734], ["C", "2i", 0.1118, 0.6319, 0.2087], ["C", "2i", 0.1382, 0.4838, 0.8228], ["C", "2i", 0.1701, 0.4959, 0.2933], ["C", "2i", 0.2432, 0.2139, 0.9948], ["C", "2i", 0.2904, 0.4708, 0.8855], ["C", "2i", 0.2902, 0.0686, 0.0935], ["C", "2i", 0.3433, 0.3356, 0.9715], ["C", "2i", 0.3789, 0.7541, 0.4003], ["C", "2i", 0.4432, 0.2794, 0.5402], ["O", "2i", 0.1245, 0.0306, 0.6315], ["O", "2i", 0.1975, 0.9624, 0.1096], ["O", "2i", 0.2311, 0.8845, 0.8514], ["O", "2i", 0.2706, 0.9247, 0.3898], ["O", "2i", 0.4151, 0.0609, 0.1573]], "relaxed_in": "r²SCAN+rVV10", "starting_structure": "a measured one from the Crystallography Open Database"}, "values": {"magnetic_order": "ferromagnetic", "kind_of_order_is_decided_in_this_method": false, "net_moment_μB_per_formula_unit": 2.0, "magnetisation_T": 0.039, "site_moments_μB": {"N": 0.04, "Ni": 1.66, "O2": 0.04}, "list_of_orders": [{"order": "spins opposed in all of the Ni–Ni pairs at 7.16 Å, all at 8.68 Å and none at 10.76 Å", "energy_meV_per_magnetic_atom": -0.2}, {"order": "spins opposed in all of the Ni–Ni pairs at 7.16 Å, all at 8.68 Å and all at 10.76 Å", "energy_meV_per_magnetic_atom": -0.2}, {"order": "spins opposed in all of the Ni–Ni pairs at 7.16 Å, none at 8.68 Å and all at 10.76 Å", "energy_meV_per_magnetic_atom": -0.1}, {"order": "spins opposed in all of the Ni–Ni pairs at 7.16 Å, none at 8.68 Å and none at 10.76 Å", "energy_meV_per_magnetic_atom": -0.1}, {"order": "parallel spins", "energy_meV_per_magnetic_atom": 0}]}, "ground_state": {"method": "r²SCAN+rVV10", "program": "dft", "energy_above_hull_meV_per_atom": 125}, "notes_on_the_results": {"notes": ["By their coarse meshes of k-points, the list's energies can be several meV off.", "Its volume ends 8% smaller than in the measured structure from which it began. The calculation leaves out thermal and zero-point expansion.", "The magnetic order is undecided, since the lowest states are too close to rank with confidence. One of them has opposed spins and no net moment, and the values are for another. The spins lie 7.2 Å or more apart and hardly couple, so they would be paramagnetic at all but the lowest temperatures.", "No state is clearly lower than this one, of those found from nine collinear starts. The list's distances and energies, per Ni, are from rougher runs with fewer k-points, on the structure relaxed from parallel spins. With the full k-points, and relaxed only where that promised a gain, the best other state lies 0.2 meV per Ni lower. That is so slight that parallel spins are shown by convention. The gap depends on the order: in r²SCAN+rVV10 and on the same k-points, another state, with opposed spins and no net moment, has a gap that is 0.06 eV wider. The list leaves out further states, from 0.0 up.", "Removing the spin costs 1.9 eV with no atom moved, so that wasn't relaxed."]}}